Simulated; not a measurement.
{"formula": "AlTaO4", "space_group": "Pbcn", "property": "point defect", "of": {"defect": "interstitial H"}, "method": {"name": "r²SCAN supercell at one k-point, searched from several starting structures in PBEsol, corrected for its size, and set against HSE06's band edges", "program": "VASP 6.6.1, with our DFT code for the band edges and the permittivity, and pydefect 0.10.1 for the correction", "known_error": "This sort of defect wasn't checked systematically, but donors' levels deeper than 0.1 eV were 0.4 eV from measured ones on average, and anion vacancies' 0.6 eV; formation energies were 0.5 eV off for Schottky and Frenkel pairs, nearly all in halides, and a like calculation of neutral oxygen vacancies was 0.8 eV off."}, "notes": ["Charges from +1 to −1 were calculated, in a supercell of 96 atoms whose images lie 9.5 Å apart. There, at one mean-value k-point, away from Γ, VASP relaxed twelve defect structures with PBEsol, and then, with r²SCAN, the best at each charge that the defect held. A relaxation stops, often at its first step in the second functional, once it is predicted to gain under 4 meV more in the first or 8 meV in the second, and that gain is counted. One that runs out of steps may have up to 50 meV left. The size correction (after Kumagai and Oba) uses a static permittivity of 17 to 46 by axis.", "Only its likeliest places were calculated, so a lower one may have been missed. Only the nearest neighbours are listed, so longer bonds may be left out. In such a compound of Ta, HSE06's gap may be too wide as well as too narrow, and the levels' depths err with it. The edges' error also passes into the formation energies of charged states, and of those with a shallow or localised carrier.", "The remaining notes are on the crystal's structure and ground state.", "In a wide-gap oxide of Ti, V, Nb, Ta, Mo or W, the gap in r²SCAN is typically 0 to 15% below the measured edge of absorption, by our tests."], "values": {"host_band_gap_eV": 4.96, "stable_charges": [1, 0], "further_charges_may_be_stable": true, "transition_levels": [{"charges": "+1/0", "above_valence_band_eV": 4.46, "below_conduction_band_eV": 0.5, "kind": "electron localised at the defect"}], "formation_energy_with_fermi_level_at_valence_band_top_eV": {"+1": -2.42, "0": 2.04, "-1": 7.33}, "formation_energy_with_fermi_level_in_mid_gap_eV": 0.06, "growth_for_these_energies": {"favours_the_defect": "most", "chemical_potentials_from_elements_at_0_K_eV": {"H": -0.71}, "in_equilibrium_with": ["H₂ gas at 1000 K and 1 bar"]}, "unpaired_electrons": {"+1": 0, "0": 1}, "capture_of_a_carrier": {"charge_before": 0, "captures": "hole", "zero_phonon_line_eV": 4.46, "relaxation_energy_eV": 0.89, "mean_phonon_energy_meV": 93, "huang_rhys_factor": 9.6, "classical_barrier_to_nonradiative_capture_eV": 3.6, "emission_peak_if_radiative_eV": 3.57, "emission_width_at_300_K_eV": 0.69}}, "structure": {"cell": {"a": 4.473, "b": 11.286, "c": 4.759}, "sites": [["Al", "4c", 0, 0.0651, 0.25], ["Ta", "4c", 0, 0.3319, 0.25], ["O", "8d", 0.2261, 0.1873, 0.081], ["O", "8d", 0.2329, 0.0573, 0.5771]], "relaxed_in": "r²SCAN", "starting_structure": "a measured one from the Crystallography Open Database"}, "ground_state": {"method": "r²SCAN", "program": "our DFT code", "energy_above_hull_meV_per_atom": 0, "magnetic_order": "none"}, "notes_on_the_results": {"notes": ["Aligned by the mean electrostatic potential, HSE06's valence-band top lies 0.79 eV below r²SCAN's, and its conduction-band bottom 0.28 eV above r²SCAN's, whose gap is 3.88 eV with the supercell's settings. These values leave out spin–orbit coupling, which narrows the ground state's gap by 0.02 eV. Unless it is said below, a deep level stays put while those edges move, so its depth changes by that edge's shift.", "At the level (+1/0) the electron is localised on a single Ta (one with 6 O neighbours). Its energy is taken from the orbital that it fills, in the distorted cell with that orbital empty, since r²SCAN would spread it out, and moves with the conduction-band bottom from r²SCAN to HSE06. It isn't known whether the defect can turn negative, since no starting structure put a second electron into the first one's distortion.", "At a charge of +1, it has 1 O at 1.03 Å. At a charge of 0 the defect has the localised electron. 73% of its orbital is on one Ta. The Ta's 6 bonds to O, of 1.90 to 2.19 Å, lengthen by between 0.00 and 0.09 Å.", "At a charge of −1 it or the atoms near it can rearrange, but the best such structure that was found misses being stable by 0.34 eV where it comes nearest: it has 2 Ta at 1.74 to 1.91 Å and 3 O at 1.81 to 2.06 Å.", "At a charge of 0 the defect can capture a hole from the valence-band top, which frees 4.46 eV. The atoms then move, by 1.4 amu^½ Å in mass-weighted distance, and give 0.89 eV to phonons, so the emission peaks at 3.57 eV. Of that relaxation, 0.35 eV is the correction for the cell's size, mostly for the ions' polarisation beyond it. The motion and its forces are only those within the cell. By the forces that set off that motion, the phonons' mean energy is 93 meV, and so the Huang–Rhys factor is 9.6. That makes the band 0.67 eV wide at half its height in the cold, and 0.69 eV at 300 K. The two states' parabolas cross 3.6 eV up, which is the classical barrier to capture without light. Any error in HSE06's gap passes into these energies. Stiff modes rule the phonons' mean energy, so the Huang–Rhys factor is a lower bound. The hole is taken from its band's edge, though by this method it first traps itself in this crystal, by 0.70 eV, which would lower the zero-phonon line by as much. In our tests in GaN, this method's emission peaks were 0.15 to 0.9 eV too low.", "By this method an electron also traps itself in the perfect crystal, by 0.25 eV, so no more than the rest of its depth binds it to the defect.", "H₂ is taken as no richer than at 1000 K and 1 bar, and all else is at 0 K. Steam and hydrogen's other gaseous compounds are counted only as solids at 0 K, so in a crystal that hydrogen reduces easily the true formation energy is higher. With the Fermi level less than 2.42 eV above the valence-band top its energy is below zero, so it would form until it had pushed the Fermi level back."]}, "run_times": {"this_property": ["Our DFT code, r²SCAN single point (24 atoms, 40 k-points): 12 s on 4 vCPUs (Intel Xeon Platinum 8259CL).", "Our DFT code, HSE06 single point with band energies (24 atoms, 30 k-points, bands at 3 k-points): 61 s on 16 vCPUs (AMD EPYC).", "Our DFT code, r²SCAN single point with band energies (24 atoms, 108 k-points, bands at 4 k-points): 14 s on 4 vCPUs (AMD EPYC).", "Our DFT code, r²SCAN DFPT Γ-point phonons, permittivity and Born charges with their ground state (24 atoms, 40 k-points, further k-points of its own for the field's response): 39 s on 16 vCPUs (AMD EPYC).", "pydefect, finite-size charge corrections, 19 runs: 2 to 5 s each on 4 vCPUs, summing to 52 s.", "Its runs, timed or not, include those on the perfect crystal, and any on an element, but not those behind its hull of competing phases."]}}